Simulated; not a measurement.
{"formula": "HgCd3Te4", "space_group": "I-42m", "property": "Pockels effect", "method": {"name": "r²SCAN perturbation theory for χ⁽²⁾, the Raman tensors and the Born charges, and r²SCAN+rVV10 finite displacements for the vibrations at Γ, in a clamped cell at 0 K and at low optical frequency", "program": "The DFT code, with our own scripts for combining those by Veithen, Gonze and Ghosez's formula", "known_error": "In our tests on three crystals whose gaps in r²SCAN are under 1.5 eV, CdSe's r was 0.9 times the measured one, GaAs's 1.4 times, and CuCl's had the wrong sign."}, "notes": ["r is in Voigt's notation, with x, y and z along a, b and c. Symmetry gives the entries that aren't listed, and all change sign in the inverted crystal.", "Each largest value is over all polarisations of the light and directions of the field. The field's sense, which isn't given, is the one that makes r positive, and its parts' signs follow that.", "A field E changes the refractive index n by −n³rE/2.", "If spin–orbit coupling, which this response leaves out, makes the real gap narrower than r²SCAN's is without it, the electrons' response is probably larger, and if it closes or inverts the gap these values don't hold.", "The tests that give the known error had no compound of Hg.", "The remaining notes are on the crystal's structure and ground state.", "Without spin–orbit coupling, a narrow gap in r²SCAN+rVV10 of a compound of Sb, Te, Hg or Tl can be too wide as well as too narrow.", "With spin–orbit coupling a gap in r²SCAN+rVV10 is usually too narrow, so it needn't be nearer the real one than the gap without."], "values": {"largest_r_pm_per_V": 10.3, "largest_n3r_pm_per_V": 264, "largest_n3r_over_the_permittivity_along_the_field_pm_per_V": 20.4, "of_the_largest_r": {"light_polarised": "at θ = 55° from z and φ = 45° from x", "field": "at θ = 54° from z and φ = 45° from x", "electrons_part_pm_per_V": 8.25, "ions_part_pm_per_V": 2.03, "clamped_permittivity_along_the_field": 12.9, "vibrations_that_give_most": [{"frequency_cm-1": 25, "part_pm_per_V": 0.65, "kinetic_energy": "35% on Cd, 34% on Hg and 31% on Te"}, {"frequency_cm-1": 30, "part_pm_per_V": 0.45, "kinetic_energy": "47% on Hg, 29% on Cd and 25% on Te"}, {"frequency_cm-1": 132, "part_pm_per_V": 0.26, "kinetic_energy": "49% on Cd and 46% on Te"}]}, "r_pm_per_V": {"r63": 9.0, "r41": 8.86}, "electrons_parts_pm_per_V": {"r63": 7.13, "r41": 7.16}, "ions_parts_pm_per_V": {"r63": 1.86, "r41": 1.7}, "refractive_indices_for_light_polarised": {"across c": 2.952, "along c": 2.947}}, "structure": {"cell": {"a": 6.518, "c": 13.042}, "sites": [["Hg", "2a", 0, 0, 0], ["Cd", "2b", 0, 0, 0.5], ["Cd", "4d", 0, 0.5, 0.25], ["Te", "8i", 0.2494, 0.2494, 0.3747]], "relaxed_in": "r²SCAN+rVV10", "starting_structure": "a calculated one from the Alexandria database"}, "ground_state": {"method": "r²SCAN+rVV10", "program": "dft", "energy_above_hull_meV_per_atom": 3, "magnetic_order": "none"}, "notes_on_the_results": {"notes": ["The electrons' response keeps r²SCAN's own gap, which is about 0.8 eV on its k-mesh, though a mesh can miss the band edges. The cell is clamped, as above its acoustic resonances, so the part that a piezoelectric strain adds is left out.", "The product n³r is largest for about the same light and field as r.", "The ratio of n³r to the clamped permittivity along the field is largest for about the same light and field as r."]}, "run_times": {"this_property": ["r²SCAN DFPT Raman tensors and χ⁽²⁾ with their ground state (8 atoms, 4×4×4 k-mesh, 7×7×7 k-mesh for the density and further k-points of its own for the field's response): 12 min on 16 vCPUs (AMD EPYC).", "r²SCAN+rVV10 finite-difference Γ-point phonons with their ground state (8 atoms, 147 k-points): 75 s on 16 vCPUs (Intel Xeon).", "r²SCAN DFPT permittivity and Born charges with their ground state (8 atoms, 147 k-points, further k-points of its own for the field's response): 2.8 min on 4 vCPUs (Intel Xeon 6975P-C).", "Together these used 3.6 vCPU-hours."]}}